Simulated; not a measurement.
{"formula": "Pr(HPO3)(H2PO2)·2H2O", "space_group": "P2_12_12_1", "property": "surface energy and band edges", "of": {"face": "(1 0 0)", "termination": "H, with half a plane of O at 0.16 Å and H at 0.48 Å beneath it as cut"}, "method": {"name": "r²SCAN+rVV10 on a slab", "program": "our DFT code"}, "notes": ["The cut isn't flat, but goes round some atoms.", "The cut breaks 7.0 Pr–O (2.37 to 2.65 Å) bonds per nm², besides 1.7 H···O (1.79 Å) hydrogen bonds, for the two new faces together.", "The slab is bare and stoichiometric. A learned potential (PET-OMat) chose its cut and starting positions, from which r²SCAN+rVV10 relaxed it, with its middle held.", "The remaining notes are on the crystal's structure and ground state.", "Pr is calculated as trivalent, with its 4f electrons held in the core, so their moment and levels are left out. Its PAW file is pslibrary's, regenerated with an added f projector that was set by agreement with VASP.", "Pr's filled 4f level can really lie above the anions' bands, and narrow the gap greatly.", "The gap in r²SCAN+rVV10 is usually too narrow, unless a real 4f level lies inside it."], "caution": "Some of these results are doubtful; see the notes after them.", "values": {"surface_energy_J_per_m2": null, "ionisation_energy_eV": null, "electron_affinity_eV": null}, "structure": {"cell": {"a": 6.6, "b": 7.153, "c": 16}, "sites": [["Pr", "4a", 0.1518, 0.16, 0.2285], ["H", "4a", -0.0198, 0.3476, 0.481], ["H", "4a", 0.0528, 0.7611, 0.5847], ["H", "4a", 0.142, 0.3018, 0.6163], ["H", "4a", 0.1994, 0.5576, 0.9876], ["H", "4a", 0.2103, 0.0059, 0.9113], ["H", "4a", 0.2365, 0.8485, 0.5351], ["H", "4a", 0.2354, 0.7801, 0.4042], ["P", "4a", 0.1452, 0.3997, 0.43], ["P", "4a", 0.1952, 0.3414, 0.6995], ["O", "4a", -0.0046, 0.8737, 0.7514], ["O", "4a", 0.0914, 0.5775, 0.3837], ["O", "4a", 0.1586, 0.4914, 0.1985], ["O", "4a", 0.1765, 0.8246, 0.2304], ["O", "4a", 0.1746, 0.13, 0.9321], ["O", "4a", 0.1727, 0.8406, 0.5904], ["O", "4a", 0.2069, 0.2316, 0.3785]], "relaxed_in": "r²SCAN+rVV10", "starting_structure": "a measured one from the Crystallography Open Database", "slab": {"atoms": 136, "thickness_A": 13.2, "surface_cell": {"a": 7.15, "b": 16.0, "gamma": 90.0}}}, "ground_state": {"method": "r²SCAN+rVV10", "program": "our DFT code", "energy_above_hull_meV_per_atom": 43, "magnetic_order_without_4f_moments": "none"}, "notes_on_the_results": {"notes": ["More than 3.5 Å below the face, neighbouring atoms move 0.5 Å against each other as the slab relaxes, so it may no longer be a piece of this crystal. So its figures are unreliable, and none is given as a value."], "on_the_method": {"known_error": "None applies, since it gives no value."}}, "run_times": {"this_property": ["The learned potential PET-OMat, first guess at the structure, which DFT may not use (68 atoms): 20 s on 4 vCPUs (AMD EPYC).", "The learned potential PET-OMat, screening and relaxations of candidate slabs, 6 runs: from 10 s (at most 128 atoms) to 21 min (at most 200 atoms, 5 faces) on 16 vCPUs (AMD EPYC), summing to 48 min.", "Our DFT code, r²SCAN+rVV10 relaxation in a fixed cell, 5 runs (cell with vacuum): from 49 s (68 atoms, 9 k-points, 10 steps) to 4.6 min (136 atoms, 6 k-points, 11 steps) on 16 vCPUs, summing to 14 min.", "Our DFT code, r²SCAN+rVV10 single point, 10 runs: from 13 s (68 atoms, 4 k-points, cell with vacuum) to 2.6 min (204 atoms, 8 k-points, cell with vacuum) on 16 vCPUs (Intel Xeon), summing to 8.9 min.", "Our DFT code, r²SCAN+rVV10 single point with band energies, 4 runs: from 11 s (68 atoms, 12 k-points, bands at 1 k-point) to 5.1 min (204 atoms, 8 k-points, bands at 14 k-points, cell with vacuum) on 16 vCPUs (Intel Xeon), summing to 7.6 min.", "Our DFT code, HSE06 single point (68 atoms, 8 k-points): 1.8 min on 32 vCPUs (Intel Xeon).", "Our DFT code, HSE06 single point, 2 runs (cell with vacuum): 16 min (68 atoms, 4 k-points) and 46 min (136 atoms, 2 k-points) on 16 vCPUs (Intel Xeon).", "Together these used 38 vCPU-hours.", "These runs were for 3 cuts of its faces together."]}}